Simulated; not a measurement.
{"film": "amorphous SiOCN with 11% H", "gas": "He", "method": "Plane-wave PAW DFT in VASP 6.6.1, at Γ, in fixed periodic cells with one neutral molecule or atom of the gas. The learned potential PET-MAD-S 1.6, with D3, proposed the sites and paths, and chose the optimiser's steps. Any structure here was then relaxed on r²SCAN+rVV10's own forces, with a cutoff of 400 eV and VASP's standard PAW datasets for most non-metals. Those settings also gave the vibrations, and leave multiple bonds such as N₂'s about 1% too long. Energies are single points at those structures, with more accurate datasets and a cutoff of 600 eV, in r²SCAN+rVV10, rev-vdW-DF2, PBE0-D3(BJ) and r²SCAN. The last lacks long-range dispersion, and any of them may prefer another site or path than the first's. Spin is assumed to be absent. Energies have no zero-point or thermal term, unless they say so.", "cells": "The film is modelled by 5 periodic cells, with no surface, which were chosen from 12 for a low energy and a wide gap. Each was built from chosen groups, with no dangling bond, by Wooten, Winer and Weaire's bond switching on our own rough springs, at a chosen 2.25 g/cm³, so its chemistry is assumed, and a deposited film has more defects. The learned potential PET-MAD-S 1.6 then relaxed each, with or without a brief anneal, and kept whichever of 40 or more local disturbances lowered it, and r²SCAN+rVV10 relaxed it to zero stress. This case tried 5 of them, with their atoms relaxed again in VASP.", "check_against_measurements": "This case has no verdict of its own. r²SCAN+rVV10's medians, with zero-point energy, were compared with measurements by marks that were set beforehand. For He, Ne, H₂, O₂, Ar and N₂ in plain, melt-quenched amorphous SiO₂ they're 0.07 eV from silica glass's heats of solution on average, and five bind too strongly. That passes the mark of 0.1 eV, but is 64% of their mean size, so it shows little more than that they're small. SiO₂ of ordinary density that was built by bond switching does the same.", "known_errors": "These are in r²SCAN+rVV10, with percentages of the values' mean size. A case's cells scatter by 0.12 eV (33%) on average, as a standard deviation, so a median of five is itself rough. In cells of 22 films, nearly all of light elements, eight k-points, relaxing at the final settings, or single points in a second code (our DFT code) each moved the value by at most 0.006 eV (under 2%) on average, as did eight copies of the cell with one molecule, in the learned potential. A harder search from another seed found a site more than 0.05 eV lower in 1 of 30 cells, by 0.38 eV (57% of that one).", "film_alone": {"atoms_in_a_cell": {"Si": 40, "O": 40, "N": 18, "C": 10, "H": 14}, "density_g_per_cm3": 2.34, "median_gap_at_Γ_eV": {"r²SCAN+rVV10": 4.68, "rev-vdW-DF2": 4.05, "PBE0-D3(BJ)": 6.46, "r²SCAN": 4.78}}, "definitions": "A cell's energy of solution is that of moving one molecule or atom from the vacuum to the lowest site found in that cell, and is negative where it binds. The gas has to stay whole, with no new covalent bond, though it may bind to a metal's ion, and H₂O, NH₃, HF and H₂ to any cation. The potential relaxed it from dozens of starts in each cell, and r²SCAN+rVV10 from the lowest few of those. A real film also has rare sites that cells so small lack, which could hold the first of a gas more tightly. The gas's vibrations are harmonic, with the film held. One whose force constant is negative or under 0.05 eV/Å² is listed as soft, and is raised to that wherever it's used. The film's strain energy is that of its atoms as they stand, with the gas taken away, minus the relaxed film's. Two of the film's atoms count as bonded up to 0.33 Å beyond their covalent radii's sum, but not a metal to a metal, Si or Ge, nor two cations that only share an edge. A bond is listed as broken or made only if their distance also changes by more than 0.5 Å.", "cells_with_a_value": 5, "median_energy_of_solution_eV": {"r²SCAN+rVV10": -0.04, "rev-vdW-DF2": -0.06, "PBE0-D3(BJ)": -0.05, "r²SCAN": -0.01}, "methods_with_dispersion_agree": {"on_the_sign": true, "spread_eV": 0.02}, "r²SCAN+rVV10's_median_with_the_gas's_zero-point_energy_eV": -0.03, "by_cell": {"cell 1": {"energy_above_the_free_gas_eV": {"r²SCAN+rVV10": -0.04, "rev-vdW-DF2": -0.06, "PBE0-D3(BJ)": -0.05, "r²SCAN": -0.01}, "r²SCAN+rVV10": {"zero-point_energy_above_the_free_gas's_eV": 0.01, "gas's_wavenumbers_per_cm": ["soft", "soft", 90], "nearest_contacts_Å": "He···H 3.01, He···H 3.12, He···O 3.13, He···O 3.17, He···O 3.18, He···O 3.29", "gas's_Bader_charge": -0.01, "from_its_centre_to_the_untouched_film's_nearest_atom_Å": 3.01, "film's_largest_move_Å": "H 0.01", "film's_strain_energy_eV": 0.0, "film's_bonds_changed": "none", "film's_atoms_within_4_Å_of_that_centre": "H -2.75 1.06 -0.65; H -0.63 2.86 1.08; O -0.87 -2.71 1.30; O 1.57 2.51 -1.14; O -1.77 -2.42 -1.08; O 3.22 0.68 -0.20; O -2.35 -0.36 -2.40; O -0.08 -1.30 -3.25; O 2.90 -2.00 0.40; Si -0.21 -2.49 2.74; N 1.47 -2.08 2.73; Si -1.24 -0.20 -3.59; N -1.49 3.15 1.53; Si -1.62 -3.49 0.10; O -1.07 -1.29 3.49; Si 3.15 2.21 -0.75"}}, "cell 2": {"energy_above_the_free_gas_eV": {"r²SCAN+rVV10": -0.04, "rev-vdW-DF2": -0.06, "PBE0-D3(BJ)": -0.05, "r²SCAN": -0.01}, "r²SCAN+rVV10": {"zero-point_energy_above_the_free_gas's_eV": 0.01, "gas's_wavenumbers_per_cm": ["soft", "soft", 80], "nearest_contacts_Å": "He···H 2.84, He···H 2.87, He···H 2.93, He···O 3.19, He···O 3.49, He···N 3.54", "gas's_Bader_charge": -0.01, "from_its_centre_to_the_untouched_film's_nearest_atom_Å": 2.85, "film's_largest_move_Å": "H 0.01", "film's_strain_energy_eV": 0.0, "film's_bonds_changed": "none", "film's_atoms_within_4_Å_of_that_centre": "H 0.95 -2.67 0.29; H 2.60 -0.21 -1.19; H -0.59 1.60 -2.39; O -3.02 0.03 -1.02; O -0.15 -0.71 3.41; N 2.35 -0.95 2.47; N 0.64 -3.61 0.07; Si 1.31 0.01 3.44; C -1.45 1.55 -3.07; H 3.12 -0.47 2.02; O 0.16 -0.34 -3.78; N 1.08 1.72 3.22; Si -2.78 0.36 -2.59; N 3.45 -0.36 -1.74; O -3.18 2.02 1.18; N 0.38 -2.96 -2.66"}}, "cell 3": {"energy_above_the_free_gas_eV": {"r²SCAN+rVV10": -0.04, "rev-vdW-DF2": -0.06, "PBE0-D3(BJ)": -0.05, "r²SCAN": -0.01}, "r²SCAN+rVV10": {"zero-point_energy_above_the_free_gas's_eV": 0.01, "gas's_wavenumbers_per_cm": ["soft", 70, 70], "nearest_contacts_Å": "He···H 2.92, He···H 3.16, He···O 3.17, He···O 3.22, He···O 3.23, He···H 3.31", "gas's_Bader_charge": -0.01, "from_its_centre_to_the_untouched_film's_nearest_atom_Å": 2.91, "film's_largest_move_Å": "H 0.01", "film's_strain_energy_eV": 0.0, "film's_bonds_changed": "none", "film's_atoms_within_4_Å_of_that_centre": "H -2.69 -1.13 -0.18; H -2.68 -0.71 1.51; O 0.37 1.54 -2.74; O 2.43 -1.27 1.68; O 1.04 -0.88 -2.93; H -1.78 -0.94 -2.62; O 3.42 -0.17 -0.50; O -2.89 1.85 0.67; C -3.18 -1.36 0.77; O 2.34 -2.60 -0.61; Si -0.01 0.19 -3.58; Si 3.23 -1.57 0.30; O 0.67 -0.64 3.49; Si 1.40 -1.89 2.76; O 0.66 -3.10 1.95; N -1.62 -0.36 -3.45; O -2.95 1.33 -2.07"}}, "cell 4": {"energy_above_the_free_gas_eV": {"r²SCAN+rVV10": -0.04, "rev-vdW-DF2": -0.05, "PBE0-D3(BJ)": -0.04, "r²SCAN": 0.0}, "r²SCAN+rVV10": {"zero-point_energy_above_the_free_gas's_eV": 0.01, "gas's_wavenumbers_per_cm": ["soft", 80, 90], "nearest_contacts_Å": "He···H 2.69, He···O 3.05, He···O 3.08, He···O 3.36, He···N 3.37, He···N 3.49", "gas's_Bader_charge": -0.01, "from_its_centre_to_the_untouched_film's_nearest_atom_Å": 2.69, "film's_largest_move_Å": "H 0.01", "film's_strain_energy_eV": 0.0, "film's_bonds_changed": "none", "film's_atoms_within_4_Å_of_that_centre": "H 1.57 2.18 -0.21; O -1.13 -1.84 2.16; O 1.81 -1.83 1.70; O -2.60 -2.10 -0.37; N 3.32 -0.57 -0.12; N 2.56 2.36 -0.11; H -0.58 -2.51 -2.42; H -3.34 1.19 0.13; O 2.80 0.77 2.11; Si 3.45 1.05 0.64; Si -0.88 -0.89 3.50; O -2.02 0.25 3.24; Si 3.14 -2.03 0.85; H -3.19 1.36 -1.64; N 0.85 -0.56 3.71; C -3.72 0.83 -0.84; O 0.26 -3.87 0.87; Si -3.75 -1.01 -0.85"}}, "cell 5": {"energy_above_the_free_gas_eV": {"r²SCAN+rVV10": -0.04, "rev-vdW-DF2": -0.06, "PBE0-D3(BJ)": -0.05, "r²SCAN": -0.01}, "r²SCAN+rVV10": {"zero-point_energy_above_the_free_gas's_eV": 0.01, "gas's_wavenumbers_per_cm": ["soft", "soft", 70], "nearest_contacts_Å": "He···H 2.87, He···O 3.18, He···N 3.40, He···N 3.45, He···O 3.55, He···O 3.62", "gas's_Bader_charge": -0.01, "from_its_centre_to_the_untouched_film's_nearest_atom_Å": 2.88, "film's_largest_move_Å": "H 0.04", "film's_strain_energy_eV": 0.0, "film's_bonds_changed": "none", "film's_atoms_within_4_Å_of_that_centre": "H -0.73 2.74 0.43; O 1.82 1.99 1.69; N 3.38 0.35 -0.07; N 2.53 -1.32 1.93; O -0.34 1.77 3.06; O 0.14 -1.64 3.23; N 2.77 -2.31 -0.60; N -1.37 3.30 1.00; N -1.60 -3.36 -0.04; O 2.47 1.51 -2.36; Si 3.48 -1.29 0.54; O 0.61 -3.52 -1.36; Si 1.26 1.74 3.21; Si 3.31 1.69 1.05; Si 1.47 -2.41 2.68; Si -1.67 2.54 2.52"}}}, "run_times": ["r²SCAN+rVV10 relaxation and vibrations of the free gas, in VASP (1 atoms): 45 s on 16 vCPUs (AMD EPYC).", "single points in r²SCAN+rVV10, then rev-vdW-DF2, then r²SCAN, then PBE0-D3(BJ), in VASP, 16 runs (1 to 123 atoms): 185 to 2,033 s each on 16 vCPUs (AMD EPYC, Intel Xeon).", "r²SCAN+rVV10 relaxation of the film alone, in VASP, 6 runs (122 atoms): 182 to 496 s each on 16 vCPUs (AMD EPYC, Intel Xeon).", "the search for sites and paths with the learned potential PET-MAD-S 1.6, 5 runs (123 atoms): 718 to 2,603 s each on 16 vCPUs (AMD EPYC).", "r²SCAN+rVV10 relaxation of the gas at a site, in VASP, 20 runs (123 atoms): 162 to 1,525 s each on 16 vCPUs (AMD EPYC, Intel Xeon).", "r²SCAN+rVV10 search for the saddle at a top, in VASP, 25 runs (123 atoms): 327 to 1,949 s each on 16 vCPUs (AMD EPYC, Intel Xeon).", "r²SCAN+rVV10 relaxations from both sides of the highest top, in VASP, 5 runs (123 atoms): 904 to 2,032 s each on 16 vCPUs (AMD EPYC, Intel Xeon).", "single points in r²SCAN+rVV10, in VASP, 10 runs (122 atoms): 236 to 557 s each on 16 vCPUs (AMD EPYC, Intel Xeon).", "r²SCAN+rVV10 vibrations of the gas in the held film, in VASP, 10 runs (123 atoms): 265 to 751 s each on 16 vCPUs (AMD EPYC, Intel Xeon)."]}